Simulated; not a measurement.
{"series": "the passivants of one O vacancy (at O214, a vacancy of O) in a stack of Al₂O₃ on As-terminated In₀.₅Ga₀.₅As(001), by the passivant", "what_changes": "the passivant", "about": "These values are gathered from the members' own records, and the series may have further members that aren't given here. A pair of members is compared in the methods that have both. The methods disagree on it if two put it in opposite orders, each by more than any stated margin, and it's otherwise too close to tell if one is within that margin. Signs are counted likewise. A percentage is null where the mean size is within the margin. Agreement between methods doesn't show that they're right.", "quantities": [{"quantity": "the binding energy against the free atoms or radicals, in eV, with the Fermi level at mid-gap in In₀.₅Ga₀.₅As", "methods_and_checks": ["Plane-wave PAW DFT, with waves that fade out about a cutoff of 510 eV and end at 561, the one k-point (¼, ¼, ¼) and 0.01 eV of Gaussian smearing. The meta-GGA r²SCAN and the screened hybrid HSE06 each relaxed all the atoms, at a fixed lattice. The learned potential PET-MAD proposed the forms. Each defect is in its lowest held charge, and a group such as OH is whole unless a note says otherwise. A layer's band edges are calculated apart, in the same functional on a k-mesh, and lined up by the potential at its inner atoms. They are the bulk material's, and lack a thin layer's confinement, though a monolayer's are those of the lone sheet. A crystal's have r²SCAN's shift from spin–orbit coupling, which nothing else has, and a glass's lie in the tails of its bands. Against 10 measured activation energies of H₂'s reaction with dangling bonds and of the H's loss, with zero-point terms, HSE06 was 0.35 eV off on average (16% of their size). That missed our marks, but beat predicting no change between like cases. The others' mean misses were: HISS 0.36 eV (17%), r²SCAN 0.39 eV (18%). At the Si and Ge of a channel, its barriers counted from H₂ in the gas were on average 0.33 eV too low (21%), and its energies to free an H atom 0.48 eV too high (18%). Some of the measured barriers count from H₂ dissolved in the oxide, which could move that first error by 0.1 eV (6%) either way. Those are all in Si, SiGe, SiC or SiO₂, and no other material's, passivant's or step's energy was checked. r²SCAN's anharmonic X–H stretches were on average 2.6% from 12 measured ones, some of them on free surfaces. That failed our check, as it did no better between like cases than predicting no change. Against 10 measured levels of dangling bonds at Si and SiC under SiO₂, HSE06 was 0.58 eV off on average (28% of the gap). That failed our check, as it did no better between like cases than predicting no change. On Si its +1/0 levels were on average 0.31 eV too low (28%), and its 0/−1 levels 0.13 eV too high (12%). On SiC those of a C adatom over a second-layer C, which may not be the measured centre, were 2.01 eV too high (62%). Against 46 measured levels of main-group defects in bulk crystals, placed in the middle of such stacks' channels, HSE06 gave a value for 43, and was 0.13 eV off on average (7% of the gap). That missed our marks, but beat predicting no change between like cases. Against 24 measured levels of transition metals placed likewise, HSE06 was 0.18 eV off on average (13% of the gap). That passed our check. Against 9 measured levels in insulators, which are less surely assigned, HSE06 gave a value for 7, and was 0.54 eV off on average (8% of the insulator's calculated gap), mostly too low. That missed our marks, but beat predicting no change between like cases. Against 36 measured valence offsets at insulators, HSE06 was 0.73 eV off on average (36% of their size), mostly too low. That missed our marks, but beat predicting no change between like cases. HSE06's isotropic hyperfine couplings were a median of 22% from 9 measured ones. That missed our marks, but beat predicting no change between like cases. For Al₂O₃ on As-terminated In₀.₅Ga₀.₅As(001), the HSE06 barrier for holes from In₀.₅Ga₀.₅As into amorphous Al₂O₃, as a mean over its interfaces, is 1.17 eV (44%) over one laboratory's measurement. For Al₂O₃ on As-terminated In₀.₅Ga₀.₅As(001), the HSE06 barrier for electrons from the valence edge of In₀.₅Ga₀.₅As into amorphous Al₂O₃, as a mean over its interfaces, is 1.76 eV (52%) under the median of 2 laboratories' measurements. On Al₂O₃ on As-terminated In₀.₅Ga₀.₅As(001): Its faces' As was allowed to bond to the film's metal but not to O, which sets a large dipole. Seven As atoms there are threefold. In HSE06 the film's bands, and probably its defects' levels with them, lie 1.7 eV lower against the channel than on a cation-terminated (001) face, and the barrier for electrons is 1.1 eV in place of 2.8. Measured barriers are nearer the latter."], "members": [{"member": "F", "note": "At mid-gap HSE06 has the charge 0 when bare, and +1 with the passivant. With the passivant: In charge 0 the atoms ended in different forms in HSE06 and r²SCAN, so part of their difference is one of structure.", "HSE06": 5.98, "HISS": 6.18, "r²SCAN": 6.17}, {"member": "H", "note": "At mid-gap HSE06 has the charge 0 when bare, and +1 with the passivant. ", "HSE06": 2.76, "HISS": 2.84, "r²SCAN": 2.78}], "agreement": {"margin": 0.05, "all methods": {"on_each_member's_sign": {"agree": 2, "disagree": 0}, "on_each_pair's_order": {"agree": 1, "disagree": 0}}, "HISS against HSE06": {"on_each_member's_sign": {"agree": 2, "disagree": 0}, "on_each_pair's_order": {"agree": 1, "disagree": 0}, "mean_difference": 0.14, "mean_absolute_difference_as_percent_of_the_mean_size": 3.2, "mean_absolute_difference_in_changes_between_members_as_percent_of_their_mean_size": 3.7}, "r²SCAN against HSE06": {"on_each_member's_sign": {"agree": 2, "disagree": 0}, "on_each_pair's_order": {"agree": 1, "disagree": 0}, "mean_difference": 0.105, "mean_absolute_difference_as_percent_of_the_mean_size": 2.4, "mean_absolute_difference_in_changes_between_members_as_percent_of_their_mean_size": 5.3}}}, {"quantity": "the energy that passivation takes up, in eV, with atoms exchanged with their elements and the Fermi level at mid-gap in In₀.₅Ga₀.₅As", "methods_and_checks": ["Plane-wave PAW DFT, with waves that fade out about a cutoff of 510 eV and end at 561, the one k-point (¼, ¼, ¼) and 0.01 eV of Gaussian smearing. The meta-GGA r²SCAN and the screened hybrid HSE06 each relaxed all the atoms, at a fixed lattice. The learned potential PET-MAD proposed the forms. Each defect is in its lowest held charge, and a group such as OH is whole unless a note says otherwise. A layer's band edges are calculated apart, in the same functional on a k-mesh, and lined up by the potential at its inner atoms. They are the bulk material's, and lack a thin layer's confinement, though a monolayer's are those of the lone sheet. A crystal's have r²SCAN's shift from spin–orbit coupling, which nothing else has, and a glass's lie in the tails of its bands. Against 10 measured activation energies of H₂'s reaction with dangling bonds and of the H's loss, with zero-point terms, HSE06 was 0.35 eV off on average (16% of their size). That missed our marks, but beat predicting no change between like cases. The others' mean misses were: HISS 0.36 eV (17%), r²SCAN 0.39 eV (18%). At the Si and Ge of a channel, its barriers counted from H₂ in the gas were on average 0.33 eV too low (21%), and its energies to free an H atom 0.48 eV too high (18%). Some of the measured barriers count from H₂ dissolved in the oxide, which could move that first error by 0.1 eV (6%) either way. Those are all in Si, SiGe, SiC or SiO₂, and no other material's, passivant's or step's energy was checked. r²SCAN's anharmonic X–H stretches were on average 2.6% from 12 measured ones, some of them on free surfaces. That failed our check, as it did no better between like cases than predicting no change. Against 10 measured levels of dangling bonds at Si and SiC under SiO₂, HSE06 was 0.58 eV off on average (28% of the gap). That failed our check, as it did no better between like cases than predicting no change. On Si its +1/0 levels were on average 0.31 eV too low (28%), and its 0/−1 levels 0.13 eV too high (12%). On SiC those of a C adatom over a second-layer C, which may not be the measured centre, were 2.01 eV too high (62%). Against 46 measured levels of main-group defects in bulk crystals, placed in the middle of such stacks' channels, HSE06 gave a value for 43, and was 0.13 eV off on average (7% of the gap). That missed our marks, but beat predicting no change between like cases. Against 24 measured levels of transition metals placed likewise, HSE06 was 0.18 eV off on average (13% of the gap). That passed our check. Against 9 measured levels in insulators, which are less surely assigned, HSE06 gave a value for 7, and was 0.54 eV off on average (8% of the insulator's calculated gap), mostly too low. That missed our marks, but beat predicting no change between like cases. Against 36 measured valence offsets at insulators, HSE06 was 0.73 eV off on average (36% of their size), mostly too low. That missed our marks, but beat predicting no change between like cases. HSE06's isotropic hyperfine couplings were a median of 22% from 9 measured ones. That missed our marks, but beat predicting no change between like cases. For Al₂O₃ on As-terminated In₀.₅Ga₀.₅As(001), the HSE06 barrier for holes from In₀.₅Ga₀.₅As into amorphous Al₂O₃, as a mean over its interfaces, is 1.17 eV (44%) over one laboratory's measurement. For Al₂O₃ on As-terminated In₀.₅Ga₀.₅As(001), the HSE06 barrier for electrons from the valence edge of In₀.₅Ga₀.₅As into amorphous Al₂O₃, as a mean over its interfaces, is 1.76 eV (52%) under the median of 2 laboratories' measurements. On Al₂O₃ on As-terminated In₀.₅Ga₀.₅As(001): Its faces' As was allowed to bond to the film's metal but not to O, which sets a large dipole. Seven As atoms there are threefold. In HSE06 the film's bands, and probably its defects' levels with them, lie 1.7 eV lower against the channel than on a cation-terminated (001) face, and the barrier for electrons is 1.1 eV in place of 2.8. Measured barriers are nearer the latter."], "members": [{"member": "F", "note": "At mid-gap HSE06 has the charge 0 when bare, and +1 with the passivant. With the passivant: In charge 0 the atoms ended in different forms in HSE06 and r²SCAN, so part of their difference is one of structure.", "HSE06": -5.2, "HISS": -5.53, "r²SCAN": -5.32}, {"member": "H", "note": "At mid-gap HSE06 has the charge 0 when bare, and +1 with the passivant. ", "HSE06": -0.49, "HISS": -0.58, "r²SCAN": -0.45}], "agreement": {"margin": 0.05, "all methods": {"on_each_member's_sign": {"agree": 2, "disagree": 0}, "on_each_pair's_order": {"agree": 1, "disagree": 0}}, "HISS against HSE06": {"on_each_member's_sign": {"agree": 2, "disagree": 0}, "on_each_pair's_order": {"agree": 1, "disagree": 0}, "mean_difference": -0.21, "mean_absolute_difference_as_percent_of_the_mean_size": 7.4, "mean_absolute_difference_in_changes_between_members_as_percent_of_their_mean_size": 5.1}, "r²SCAN against HSE06": {"on_each_member's_sign": {"agree": 2, "disagree": 0}, "on_each_pair's_order": {"agree": 1, "disagree": 0}, "mean_difference": -0.04, "mean_absolute_difference_as_percent_of_the_mean_size": 2.8, "mean_absolute_difference_in_changes_between_members_as_percent_of_their_mean_size": 3.4}}}, {"quantity": "the level +1/0 with the passivant, in eV over the valence edge of In₀.₅Ga₀.₅As", "methods_and_checks": ["Plane-wave PAW DFT, with waves that fade out about a cutoff of 510 eV and end at 561, the one k-point (¼, ¼, ¼) and 0.01 eV of Gaussian smearing. The meta-GGA r²SCAN and the screened hybrid HSE06 each relaxed all the atoms, at a fixed lattice. The learned potential PET-MAD proposed the forms. Each defect is in its lowest held charge, and a group such as OH is whole unless a note says otherwise. A layer's band edges are calculated apart, in the same functional on a k-mesh, and lined up by the potential at its inner atoms. They are the bulk material's, and lack a thin layer's confinement, though a monolayer's are those of the lone sheet. A crystal's have r²SCAN's shift from spin–orbit coupling, which nothing else has, and a glass's lie in the tails of its bands. Against 10 measured activation energies of H₂'s reaction with dangling bonds and of the H's loss, with zero-point terms, HSE06 was 0.35 eV off on average (16% of their size). That missed our marks, but beat predicting no change between like cases. The others' mean misses were: HISS 0.36 eV (17%), r²SCAN 0.39 eV (18%). At the Si and Ge of a channel, its barriers counted from H₂ in the gas were on average 0.33 eV too low (21%), and its energies to free an H atom 0.48 eV too high (18%). Some of the measured barriers count from H₂ dissolved in the oxide, which could move that first error by 0.1 eV (6%) either way. Those are all in Si, SiGe, SiC or SiO₂, and no other material's, passivant's or step's energy was checked. r²SCAN's anharmonic X–H stretches were on average 2.6% from 12 measured ones, some of them on free surfaces. That failed our check, as it did no better between like cases than predicting no change. Against 10 measured levels of dangling bonds at Si and SiC under SiO₂, HSE06 was 0.58 eV off on average (28% of the gap). That failed our check, as it did no better between like cases than predicting no change. On Si its +1/0 levels were on average 0.31 eV too low (28%), and its 0/−1 levels 0.13 eV too high (12%). On SiC those of a C adatom over a second-layer C, which may not be the measured centre, were 2.01 eV too high (62%). Against 46 measured levels of main-group defects in bulk crystals, placed in the middle of such stacks' channels, HSE06 gave a value for 43, and was 0.13 eV off on average (7% of the gap). That missed our marks, but beat predicting no change between like cases. Against 24 measured levels of transition metals placed likewise, HSE06 was 0.18 eV off on average (13% of the gap). That passed our check. Against 9 measured levels in insulators, which are less surely assigned, HSE06 gave a value for 7, and was 0.54 eV off on average (8% of the insulator's calculated gap), mostly too low. That missed our marks, but beat predicting no change between like cases. Against 36 measured valence offsets at insulators, HSE06 was 0.73 eV off on average (36% of their size), mostly too low. That missed our marks, but beat predicting no change between like cases. HSE06's isotropic hyperfine couplings were a median of 22% from 9 measured ones. That missed our marks, but beat predicting no change between like cases. For Al₂O₃ on As-terminated In₀.₅Ga₀.₅As(001), the HSE06 barrier for holes from In₀.₅Ga₀.₅As into amorphous Al₂O₃, as a mean over its interfaces, is 1.17 eV (44%) over one laboratory's measurement. For Al₂O₃ on As-terminated In₀.₅Ga₀.₅As(001), the HSE06 barrier for electrons from the valence edge of In₀.₅Ga₀.₅As into amorphous Al₂O₃, as a mean over its interfaces, is 1.76 eV (52%) under the median of 2 laboratories' measurements. On Al₂O₃ on As-terminated In₀.₅Ga₀.₅As(001): Its faces' As was allowed to bond to the film's metal but not to O, which sets a large dipole. Seven As atoms there are threefold. In HSE06 the film's bands, and probably its defects' levels with them, lie 1.7 eV lower against the channel than on a cation-terminated (001) face, and the barrier for electrons is 1.1 eV in place of 2.8. Measured barriers are nearer the latter."], "members": [{"member": "F", "note": "In HSE06 these two charges are never the lowest together. With the passivant: In charge 0 the atoms ended in different forms in HSE06 and r²SCAN, so part of their difference is one of structure.", "HSE06": 0.55, "HISS": 0.76, "TASK": 0.43, "r²SCAN": 0.22}, {"member": "H", "note": "In HSE06 these two charges are never the lowest together. ", "HSE06": 0.66, "HISS": 0.85, "TASK": 0.63, "r²SCAN": 0.33}], "agreement": {"margin": 0.05, "HISS against HSE06": {"on_each_member's_sign": {"agree": 2, "disagree": 0}, "on_each_pair's_order": {"agree": 1, "disagree": 0}, "mean_difference": 0.2, "mean_absolute_difference_as_percent_of_the_mean_size": 33.1, "mean_absolute_difference_in_changes_between_members_as_percent_of_their_mean_size": 18.2}, "TASK against HSE06": {"on_each_member's_sign": {"agree": 2, "disagree": 0}, "on_each_pair's_order": {"agree": 1, "disagree": 0}, "mean_difference": -0.075, "mean_absolute_difference_as_percent_of_the_mean_size": 12.4, "mean_absolute_difference_in_changes_between_members_as_percent_of_their_mean_size": 81.8}, "r²SCAN against HSE06": {"on_each_member's_sign": {"agree": 2, "disagree": 0}, "on_each_pair's_order": {"agree": 1, "disagree": 0}, "mean_difference": -0.33, "mean_absolute_difference_as_percent_of_the_mean_size": 54.5, "mean_absolute_difference_in_changes_between_members_as_percent_of_their_mean_size": 0.0}}}, {"quantity": "the level +1/−1 with the passivant, in eV over the valence edge of In₀.₅Ga₀.₅As", "methods_and_checks": ["Plane-wave PAW DFT, with waves that fade out about a cutoff of 510 eV and end at 561, the one k-point (¼, ¼, ¼) and 0.01 eV of Gaussian smearing. The meta-GGA r²SCAN and the screened hybrid HSE06 each relaxed all the atoms, at a fixed lattice. The learned potential PET-MAD proposed the forms. Each defect is in its lowest held charge, and a group such as OH is whole unless a note says otherwise. A layer's band edges are calculated apart, in the same functional on a k-mesh, and lined up by the potential at its inner atoms. They are the bulk material's, and lack a thin layer's confinement, though a monolayer's are those of the lone sheet. A crystal's have r²SCAN's shift from spin–orbit coupling, which nothing else has, and a glass's lie in the tails of its bands. Against 10 measured activation energies of H₂'s reaction with dangling bonds and of the H's loss, with zero-point terms, HSE06 was 0.35 eV off on average (16% of their size). That missed our marks, but beat predicting no change between like cases. The others' mean misses were: HISS 0.36 eV (17%), r²SCAN 0.39 eV (18%). At the Si and Ge of a channel, its barriers counted from H₂ in the gas were on average 0.33 eV too low (21%), and its energies to free an H atom 0.48 eV too high (18%). Some of the measured barriers count from H₂ dissolved in the oxide, which could move that first error by 0.1 eV (6%) either way. Those are all in Si, SiGe, SiC or SiO₂, and no other material's, passivant's or step's energy was checked. r²SCAN's anharmonic X–H stretches were on average 2.6% from 12 measured ones, some of them on free surfaces. That failed our check, as it did no better between like cases than predicting no change. Against 10 measured levels of dangling bonds at Si and SiC under SiO₂, HSE06 was 0.58 eV off on average (28% of the gap). That failed our check, as it did no better between like cases than predicting no change. On Si its +1/0 levels were on average 0.31 eV too low (28%), and its 0/−1 levels 0.13 eV too high (12%). On SiC those of a C adatom over a second-layer C, which may not be the measured centre, were 2.01 eV too high (62%). Against 46 measured levels of main-group defects in bulk crystals, placed in the middle of such stacks' channels, HSE06 gave a value for 43, and was 0.13 eV off on average (7% of the gap). That missed our marks, but beat predicting no change between like cases. Against 24 measured levels of transition metals placed likewise, HSE06 was 0.18 eV off on average (13% of the gap). That passed our check. Against 9 measured levels in insulators, which are less surely assigned, HSE06 gave a value for 7, and was 0.54 eV off on average (8% of the insulator's calculated gap), mostly too low. That missed our marks, but beat predicting no change between like cases. Against 36 measured valence offsets at insulators, HSE06 was 0.73 eV off on average (36% of their size), mostly too low. That missed our marks, but beat predicting no change between like cases. HSE06's isotropic hyperfine couplings were a median of 22% from 9 measured ones. That missed our marks, but beat predicting no change between like cases. For Al₂O₃ on As-terminated In₀.₅Ga₀.₅As(001), the HSE06 barrier for holes from In₀.₅Ga₀.₅As into amorphous Al₂O₃, as a mean over its interfaces, is 1.17 eV (44%) over one laboratory's measurement. For Al₂O₃ on As-terminated In₀.₅Ga₀.₅As(001), the HSE06 barrier for electrons from the valence edge of In₀.₅Ga₀.₅As into amorphous Al₂O₃, as a mean over its interfaces, is 1.76 eV (52%) under the median of 2 laboratories' measurements. On Al₂O₃ on As-terminated In₀.₅Ga₀.₅As(001): Its faces' As was allowed to bond to the film's metal but not to O, which sets a large dipole. Seven As atoms there are threefold. In HSE06 the film's bands, and probably its defects' levels with them, lie 1.7 eV lower against the channel than on a cation-terminated (001) face, and the barrier for electrons is 1.1 eV in place of 2.8. Measured barriers are nearer the latter."], "members": [{"member": "F", "note": "With the passivant: In charge 0 the atoms ended in different forms in HSE06 and r²SCAN, so part of their difference is one of structure.", "HSE06": 0.49, "HISS": 0.64, "TASK": 0.5, "r²SCAN": 0.27}, {"member": "H", "HSE06": 0.53, "HISS": 0.69, "TASK": 0.5, "r²SCAN": 0.3}], "agreement": {"margin": 0.05, "HISS against HSE06": {"on_each_member's_sign": {"agree": 2, "disagree": 0}, "on_each_pair's_order": {"agree": 0, "disagree": 0, "too_close_to_tell": 1}, "mean_difference": 0.155, "mean_absolute_difference_as_percent_of_the_mean_size": 30.4, "mean_absolute_difference_in_changes_between_members_as_percent_of_their_mean_size": null}, "TASK against HSE06": {"on_each_member's_sign": {"agree": 2, "disagree": 0}, "on_each_pair's_order": {"agree": 0, "disagree": 0, "too_close_to_tell": 1}, "mean_difference": -0.01, "mean_absolute_difference_as_percent_of_the_mean_size": 3.9, "mean_absolute_difference_in_changes_between_members_as_percent_of_their_mean_size": null}, "r²SCAN against HSE06": {"on_each_member's_sign": {"agree": 2, "disagree": 0}, "on_each_pair's_order": {"agree": 0, "disagree": 0, "too_close_to_tell": 1}, "mean_difference": -0.225, "mean_absolute_difference_as_percent_of_the_mean_size": 44.1, "mean_absolute_difference_in_changes_between_members_as_percent_of_their_mean_size": null}}}, {"quantity": "the level 0/−1 with the passivant, in eV over the valence edge of In₀.₅Ga₀.₅As", "methods_and_checks": ["Plane-wave PAW DFT, with waves that fade out about a cutoff of 510 eV and end at 561, the one k-point (¼, ¼, ¼) and 0.01 eV of Gaussian smearing. The meta-GGA r²SCAN and the screened hybrid HSE06 each relaxed all the atoms, at a fixed lattice. The learned potential PET-MAD proposed the forms. Each defect is in its lowest held charge, and a group such as OH is whole unless a note says otherwise. A layer's band edges are calculated apart, in the same functional on a k-mesh, and lined up by the potential at its inner atoms. They are the bulk material's, and lack a thin layer's confinement, though a monolayer's are those of the lone sheet. A crystal's have r²SCAN's shift from spin–orbit coupling, which nothing else has, and a glass's lie in the tails of its bands. Against 10 measured activation energies of H₂'s reaction with dangling bonds and of the H's loss, with zero-point terms, HSE06 was 0.35 eV off on average (16% of their size). That missed our marks, but beat predicting no change between like cases. The others' mean misses were: HISS 0.36 eV (17%), r²SCAN 0.39 eV (18%). At the Si and Ge of a channel, its barriers counted from H₂ in the gas were on average 0.33 eV too low (21%), and its energies to free an H atom 0.48 eV too high (18%). Some of the measured barriers count from H₂ dissolved in the oxide, which could move that first error by 0.1 eV (6%) either way. Those are all in Si, SiGe, SiC or SiO₂, and no other material's, passivant's or step's energy was checked. r²SCAN's anharmonic X–H stretches were on average 2.6% from 12 measured ones, some of them on free surfaces. That failed our check, as it did no better between like cases than predicting no change. Against 10 measured levels of dangling bonds at Si and SiC under SiO₂, HSE06 was 0.58 eV off on average (28% of the gap). That failed our check, as it did no better between like cases than predicting no change. On Si its +1/0 levels were on average 0.31 eV too low (28%), and its 0/−1 levels 0.13 eV too high (12%). On SiC those of a C adatom over a second-layer C, which may not be the measured centre, were 2.01 eV too high (62%). Against 46 measured levels of main-group defects in bulk crystals, placed in the middle of such stacks' channels, HSE06 gave a value for 43, and was 0.13 eV off on average (7% of the gap). That missed our marks, but beat predicting no change between like cases. Against 24 measured levels of transition metals placed likewise, HSE06 was 0.18 eV off on average (13% of the gap). That passed our check. Against 9 measured levels in insulators, which are less surely assigned, HSE06 gave a value for 7, and was 0.54 eV off on average (8% of the insulator's calculated gap), mostly too low. That missed our marks, but beat predicting no change between like cases. Against 36 measured valence offsets at insulators, HSE06 was 0.73 eV off on average (36% of their size), mostly too low. That missed our marks, but beat predicting no change between like cases. HSE06's isotropic hyperfine couplings were a median of 22% from 9 measured ones. That missed our marks, but beat predicting no change between like cases. For Al₂O₃ on As-terminated In₀.₅Ga₀.₅As(001), the HSE06 barrier for holes from In₀.₅Ga₀.₅As into amorphous Al₂O₃, as a mean over its interfaces, is 1.17 eV (44%) over one laboratory's measurement. For Al₂O₃ on As-terminated In₀.₅Ga₀.₅As(001), the HSE06 barrier for electrons from the valence edge of In₀.₅Ga₀.₅As into amorphous Al₂O₃, as a mean over its interfaces, is 1.76 eV (52%) under the median of 2 laboratories' measurements. On Al₂O₃ on As-terminated In₀.₅Ga₀.₅As(001): Its faces' As was allowed to bond to the film's metal but not to O, which sets a large dipole. Seven As atoms there are threefold. In HSE06 the film's bands, and probably its defects' levels with them, lie 1.7 eV lower against the channel than on a cation-terminated (001) face, and the barrier for electrons is 1.1 eV in place of 2.8. Measured barriers are nearer the latter."], "members": [{"member": "F", "note": "In HSE06 these two charges are never the lowest together. With the passivant: In charge 0 the atoms ended in different forms in HSE06 and r²SCAN, so part of their difference is one of structure.", "HSE06": 0.44, "HISS": 0.52, "TASK": 0.58, "r²SCAN": 0.31}, {"member": "H", "note": "In HSE06 these two charges are never the lowest together. ", "HSE06": 0.4, "HISS": 0.54, "TASK": 0.38, "r²SCAN": 0.28}], "agreement": {"margin": 0.05, "HISS against HSE06": {"on_each_member's_sign": {"agree": 2, "disagree": 0}, "on_each_pair's_order": {"agree": 0, "disagree": 0, "too_close_to_tell": 1}, "mean_difference": 0.11, "mean_absolute_difference_as_percent_of_the_mean_size": 26.2, "mean_absolute_difference_in_changes_between_members_as_percent_of_their_mean_size": null}, "TASK against HSE06": {"on_each_member's_sign": {"agree": 2, "disagree": 0}, "on_each_pair's_order": {"agree": 0, "disagree": 0, "too_close_to_tell": 1}, "mean_difference": 0.06, "mean_absolute_difference_as_percent_of_the_mean_size": 19.0, "mean_absolute_difference_in_changes_between_members_as_percent_of_their_mean_size": null}, "r²SCAN against HSE06": {"on_each_member's_sign": {"agree": 2, "disagree": 0}, "on_each_pair's_order": {"agree": 0, "disagree": 0, "too_close_to_tell": 1}, "mean_difference": -0.125, "mean_absolute_difference_as_percent_of_the_mean_size": 29.8, "mean_absolute_difference_in_changes_between_members_as_percent_of_their_mean_size": null}}}]}